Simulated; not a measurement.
{"formula": "TlAgPbF6", "space_group": "P4_2nm", "property": "spin–orbit splittings at the band edges", "method": {"name": "r²SCAN with spin–orbit coupling", "program": "dft", "known_error": "In our tests on 11 semiconductors with no atom heavier than tellurium, r²SCAN's split-off energies were typically 5% under the measured ones (in Carrier and Wei, arXiv:cond-mat/0403409), while its gaps are usually too narrow, and its spin splittings have had only one test against measurement (Sakano et al., arXiv:1205.3005)."}, "notes": ["The bands, and so the gap, were made self-consistent with spin–orbit coupling, with no atom moved.", "Coordinates of k are in the reciprocal axes of the conventional cell.", "The remaining notes are on the crystal's structure and ground state.", "r²SCAN puts Cu's and Ag's filled d levels too high, so such a compound's gap is typically 1 to 2 eV too narrow, and can close."], "values": {"r²SCAN_gap_without_the_coupling_eV": 2.11, "r²SCAN_gap_with_the_coupling_eV": 2.02, "valence_top_at": "near k = (0.25, 0.25, 0.5)", "conduction_bottom_at": "near k = (0.23, 0.21, 0.25)", "valence_spin_splitting_meV": 16, "conduction_spin_splitting_meV": 100}, "structure": {"cell": {"a": 5.361, "c": 11.172}, "sites": [["Tl", "2a", 0, 0, 0], ["Ag", "2a", 0, 0, 0.3347], ["Pb", "2a", 0, 0, 0.6664], ["F", "4c", 0.1842, 0.1842, 0.1503], ["F", "4c", 0.1878, 0.1878, 0.8518], ["F", "4c", 0.2113, 0.2113, 0.505]], "relaxed_in": "r²SCAN", "starting_structure": "a calculated one from the Alexandria database"}, "ground_state": {"method": "r²SCAN", "program": "dft", "energy_above_hull_meV_per_atom": 57, "magnetic_order": "none"}, "notes_on_the_results": {"notes": ["Without the coupling, neither edge is a threefold level that lies clear of the other bands, so no split-off energy is given.", "Spins at the valence edge: the band's two branches lie 16 meV apart. The edge is a valley away from the k-points at which time reversal makes them meet, so it has no linear coefficient. Of such points the band comes nearest to the edge at X, 31 meV lower, near which its branches part by 2αk, with α of 0.11 eV Å along [1 0 0] and next to nothing across it.", "Spins at the conduction edge: the band's two branches lie 102 meV apart. The edge is a valley away from the k-points at which time reversal makes them meet, so it has no linear coefficient. Of such points the band comes nearest to the edge at Γ, 11 meV higher, near which its branches part by 2αk, with α of 0.20 eV Å across [0 0 1] and next to nothing along it."]}, "run_times": {"this_property": ["r²SCAN+SOC single point with band energies (18 atoms, 32 k-points, with a search for the band edges over many further k-points): 81 s on 16 vCPUs (Intel Xeon)."]}}